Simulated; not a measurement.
{"formula": "Mg(SH)I", "space_group": "P6_3mc", "property": "electric field gradients and quadrupole couplings", "method": {"name": "r²SCAN+rVV10", "program": "dft", "known_error": "In our tests on 74 crystals, 83 quadrupole couplings of various elements lay typically 10% from the measured ones, and within 25% four times in five, though small ones can be far off."}, "notes": ["The gradients are for atoms at rest. Vzz is the tensor's principal value of largest size. A coupling is the size of eQVzz/h, for the isotope's tabulated quadrupole moment Q (Stone, IAEA, INDC(NDS)-0833, 2021).", "Spin–orbit coupling is left out, which can move the gradients at and beside I. In our tests it moved some heavy elements' by next to nothing, and Bi's in Bi₂Se₃ by over half.", "Our tests had no ²H.", "The remaining notes are on the crystal's structure and ground state.", "The gap in r²SCAN+rVV10 is typically 20 to 30% too narrow, by our tests.", "With spin–orbit coupling a gap in r²SCAN+rVV10 is usually too narrow, so it needn't be nearer the real one than the gap without."], "structure": {"cell": {"a": 4.053, "c": 12.774}, "sites": [["Mg", "2b", "1/3", "2/3", 0], ["H", "2a", 0, 0, 0.1879], ["S", "2a", 0, 0, 0.0825], ["I", "2b", "1/3", "2/3", 0.3551]], "relaxed_in": "r²SCAN+rVV10", "starting_structure": "a calculated one, made by putting other elements into a structure from the Materials Project or the Crystallography Open Database and relaxing it with the learned potential PET-OMat"}, "values": {"sites": {"Mg": {"Vzz_1e21_V_per_m2": 0.51, "asymmetry": 0.0, "isotope": "25Mg", "quadrupole_coupling_size_MHz": 2.46, "highest_NQR_line_MHz": 0.738}, "H": {"Vzz_1e21_V_per_m2": 2.13, "asymmetry": 0.0, "isotope": "2H", "quadrupole_coupling_size_MHz": 0.147, "highest_NQR_line_MHz": 0.11}, "S": {"Vzz_1e21_V_per_m2": 14.8, "asymmetry": 0.0, "isotope": "33S", "quadrupole_coupling_size_MHz": 24.9, "highest_NQR_line_MHz": 12.4}, "I": {"Vzz_1e21_V_per_m2": 2.47, "asymmetry": 0.0, "Vzz_axis": "along c", "isotope": "127I", "quadrupole_coupling_size_MHz": 41.1, "highest_NQR_line_MHz": 12.3}}}, "ground_state": {"method": "r²SCAN+rVV10", "program": "dft", "energy_above_hull_meV_per_atom": 20, "magnetic_order": "none"}, "notes_on_the_results": {"notes": ["By Löwdin's projections, I's p orbital along the axis of Vzz holds 1.89 electrons, and the two across it 1.89 each on average. These counts move charge from anions to cations, so they compare only between sites with like neighbours, and to about 0.03 electron. In our tests an imbalance of under 0.2 electron followed the gradient poorly."]}, "run_times": {"this_property": ["r²SCAN+rVV10 single point with electric field gradients (8 atoms, 243 k-points): 11 s on 4 vCPUs (Intel Xeon).", "r²SCAN+rVV10 single point (8 atoms, 243 k-points): 7 s on 4 vCPUs (AMD EPYC).", "Together these used 72 vCPU-seconds."]}}